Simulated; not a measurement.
{"formula": "Y2GaTe", "space_group": "Cmcm", "property": "plasma frequency and Fermi velocity", "method": {"name": "r²SCAN+rVV10", "program": "The DFT code and BoltzTraP2 26.3.1", "known_error": "In our tests on 28 metals, its plasma frequencies missed the measured ones by 13% in the median and were mostly too high, most of all in the magnets Fe and FeSn, at 1.7 and 2.6 times the measured."}, "notes": ["BoltzTraP2 interpolated the bands from 192 irreducible k-points. The sums over the Fermi surface are at 300 K, without spin–orbit coupling. The plasma frequency is Drude's, unscreened. All electrons are taken to have one mean free path λ, which isn't calculated. Correlations that make electrons heavier are left out.", "These are the figures of the magnetic order that is given, and can change much with that order."], "caution": "The crystal's structure or ground state is in some doubt; see the notes after the results.", "structure": {"cell": {"a": 4.343, "b": 23.221, "c": 4.157}, "sites": [["Y", "4c", 0, 0.0613, 0.25], ["Y", "4c", 0, 0.334, 0.25], ["Ga", "4c", 0, 0.4632, 0.25], ["Te", "4c", 0, 0.1941, 0.25]], "relaxed_in": "r²SCAN+rVV10", "starting_structure": "a calculated one from the Alexandria database"}, "values": {"plasma_frequency_eV": 2.7, "rms_fermi_velocity_1e5_m_per_s": 3.51, "resistivity_times_mean_free_path_1e-16_ohm_m2": 25.8, "lowest_plasma_frequency_eV": 2.28, "highest_plasma_frequency_eV": 3.37, "resistivity_times_mean_free_path_along_best_axis_1e-16_ohm_m2": 17.3, "resistivity_times_mean_free_path_along_worst_axis_1e-16_ohm_m2": 35.6, "spin_polarisation_of_current_percent": 4}, "ground_state": {"method": "r²SCAN+rVV10", "program": "dft", "energy_above_hull_meV_per_atom": 3, "magnetic_order": "ferromagnetic", "kind_of_order_is_decided_in_this_method": false}, "notes_on_the_results": {"notes": ["The plasma frequency is 3.37 eV along c, 2.32 along b and 2.28 along a, with a root mean square of 2.70.", "The resistivity times λ is 17.3 × 10⁻¹⁶ Ω m² along c, 32.6 along b and 35.6 along a, with a harmonic mean of 25.8.", "The mean plasma frequency is 1.95 eV for the majority spin and 1.87 eV for the minority spin, which add in squares. In these sums the two spins have 0.27 and 0.32 states per eV and atom, with root-mean-square velocities of 3.74 and 3.30 × 10⁵ m/s. With one relaxation time, the current's spin polarisation is 4%, in favour of the majority spin.", "The remaining notes are on the crystal's structure and ground state.", "DFT often gives a metal weak moments that the real one lacks, so this one's may not be real."]}, "run_times": {"this_property": ["r²SCAN+rVV10 single point with band energies, 3 runs (8 atoms, 480 k-points, spin-polarised): from 25 s (bands at 80 k-points) to 40 s (bands at 320 k-points) on 16 vCPUs (AMD EPYC), summing to 97 s.", "BoltzTraP2, band interpolation and Boltzmann transport, 2 runs (8 atoms, 10 bands): 4 s (80 irreducible k-points) and 4 s (192 irreducible k-points) on 4 vCPUs (Intel Xeon).", "Together these used 26 vCPU-minutes."]}}